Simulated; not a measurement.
{"formula": "NaGe3P3", "space_group": "Pmc2_1", "property": "the band gap as a Kohn–Sham gap plus an explicit derivative discontinuity", "method": {"name": "the GLLB-SC potential, starting from the crystal as relaxed in r²SCAN", "program": "GPAW 26.7.0", "run_in": "GLLB-SC", "in_general": "Kuisma and colleagues' potential (2010) models exact exchange, and jumps when an electron is added. It runs self-consistently on the ground state's structure, in any antiferromagnetic order, without spin–orbit coupling. Against measured gaps (Tran and Blaha's list, 2017), at measured cells, ours err by 0.35 eV without bias for 29 common s–p semiconductors. They average 0.8 eV too high for 19 wide-gap insulators, and 0.9 too low for four copper(I) compounds. GPAW gives the levels and the discontinuity, and our own scripts find the band edges. Any check in JDFTx uses pseudopotentials from an atomic solver of our own, since it can't read GPAW's files."}, "structure": {"cell": {"a": 3.63, "b": 8.412, "c": 10.444}, "sites": [["Na", "2a", 0, 0.1345, 0], ["Ge", "2a", 0, 0.2053, 0.2854], ["Ge", "2a", 0, 0.502, 0.8508], ["Ge", "2b", 0.5, 0.317, 0.5853], ["P", "2a", 0, 0.2725, 0.7209], ["P", "2b", 0.5, 0.129, 0.4226], ["P", "2b", 0.5, 0.434, 0.9875]], "relaxed_in": "r²SCAN", "starting_structure": "a measured one from the Crystallography Open Database"}, "values": {"band_gap_in_GLLB-SC_in_eV": 1.94, "excess_of_the_least_direct_gap_over_the_band_gap_in_GLLB-SC_in_eV": 0.3}, "notes_on_the_results": {"notes": ["Band gap in GLLB-SC, by GPAW, on the structure that r²SCAN gave: 1.94 eV, indirect, from a point near k = (0, 0, 0.44) to the zone-boundary point k = (0.5, 0, 0). The least direct gap is 2.24 eV, at a point near k = (0, 0, 0.44). Here k is in the reciprocal axes of the conventional cell.", "The Kohn–Sham levels lie 1.34 eV apart, and the derivative discontinuity raises the empty ones by 0.60 eV.", "Band gap in r²SCAN itself, by our DFT code in the ground state: 1.39 eV, indirect, from the zone-boundary point k = (0, 0.5, 0) to the zone-boundary point k = (0.5, 0, 0)."]}, "run_times": {"this_calculation": ["GPAW, GLLB-SC ground state and band-edge search (14 atoms, 32 k-points): 2.7 min on 16 vCPUs (AMD EPYC)."]}}